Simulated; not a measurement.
{"formula": "RbMgAsO4·6H2O", "space_group": "Pmn2_1", "property": "band gap under pressure", "method": {"name": "r²SCAN+rVV10, from cells of slightly less and more volume with the shape and atoms relaxed, at 0 K", "program": "dft", "known_error": "In our tests of r²SCAN on nine mostly stiff crystals without moments, the gap's dE/d ln V was on average 1.0 eV from the measured one and its dE/dP 7 meV per GPa, though a soft crystal's error per GPa can be many times that."}, "notes": ["Its molecules, chains or layers are only weakly bound to one another, so the modulus, and any slope per GPa, is rough.", "The remaining notes are on the crystal's structure and ground state.", "The gap in r²SCAN+rVV10 is typically 20 to 30% too narrow, by our tests."], "caution": "Some of these results are doubtful; see the notes after them.", "values": {"gap_slope_with_pressure_meV_per_GPa": 104, "gap_slope_with_log_volume_eV": -4.15, "least_direct_gap_slope_with_log_volume_eV": -5.24, "hydrostatic_bulk_modulus_GPa": 39.8}, "structure": {"cell": {"a": 6.858, "b": 6.162, "c": 11.398}, "sites": [["Rb", "2a", 0, 0.1627, 0.01], ["Mg", "2a", 0, 0.1069, 0.3526], ["H", "2a", 0, 0.6564, 0.3855], ["H", "2a", 0, 0.7729, 0.5117], ["H", "4b", 0.1153, 0.4863, 0.235], ["H", "4b", 0.1776, 0.6998, 0.9221], ["H", "4b", 0.1773, 0.9076, 0.7052], ["H", "4b", 0.204, 0.2805, 0.5396], ["H", "4b", 0.2409, 0.8541, 0.2194], ["As", "2a", 0, 0.5219, 0.7174], ["O", "2a", 0, 0.4213, 0.2757], ["O", "2a", 0, 0.5493, 0.8642], ["O", "2a", 0, 0.7701, 0.6523], ["O", "2a", 0, 0.7968, 0.4249], ["O", "4b", 0.2037, 0.3916, 0.6723], ["O", "4b", 0.2092, 0.0081, 0.2355], ["O", "4b", 0.2233, 0.2087, 0.4626]], "relaxed_in": "r²SCAN+rVV10", "starting_structure": "a calculated one from the Materials Project"}, "ground_state": {"method": "r²SCAN+rVV10", "program": "dft", "energy_above_hull_meV_per_atom": 0, "band_gap_eV": 5.01, "magnetic_order": "none"}, "notes_on_the_results": {"notes": ["With 2% less and more volume (steps of 0.02 in ln V), and the shape and atoms relaxed, the pressure changes by +0.80 and −0.79 GPa, which is a bulk modulus of 39.8 GPa. Each 1% of volume changes a by 0.60%, b by 0.25% and c by 0.15%.", "The r²SCAN+rVV10 gap changes by +81 meV when squeezed and by −85 meV when stretched, so dE/d ln V is −4.15 eV and dE/dP is 104.3 meV per GPa.", "The least direct gap changes by +104 meV when squeezed and by −106 meV when stretched, so its dE/d ln V is −5.24 eV and its dE/dP is 131.8 meV per GPa.", "Its elastic constants didn't settle whether the structure is mechanically stable, and these results are for it with its symmetry kept."]}, "run_times": {"this_property": ["r²SCAN+rVV10 relaxation in a fixed cell, 8 runs (50 atoms, 90 k-points): from 27 s (1 step) to 64 s (5 steps) on 16 vCPUs (AMD EPYC), summing to 6.0 min.", "r²SCAN+rVV10 single point with band energies, 3 runs (50 atoms, 24 k-points, bands at 30 k-points): 18 s each on 16 vCPUs (AMD EPYC), summing to 54 s.", "Together these used 1.8 vCPU-hours."]}}